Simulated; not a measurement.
{"formula": "AgPO3", "space_group": "P2_1/c", "property": "spin–orbit splittings at the band edges", "method": {"name": "r²SCAN with spin–orbit coupling", "program": "dft", "known_error": "In our tests on 11 semiconductors with no atom heavier than tellurium, r²SCAN's split-off energies were typically 5% under the measured ones (in Carrier and Wei, arXiv:cond-mat/0403409), while its gaps are usually too narrow, and its spin splittings have had only one test against measurement (Sakano et al., arXiv:1205.3005)."}, "notes": ["The bands, and so the gap, were made self-consistent with spin–orbit coupling, with no atom moved.", "The crystal has an inversion, which with time reversal keeps every level twofold, so no band's spins are split.", "Coordinates of k are in the reciprocal axes of the conventional cell.", "The remaining notes are on the crystal's structure and ground state.", "A crystal with this formula and space group has been made, but this one began from another, predicted structure, and needn't have the same arrangement of atoms.", "r²SCAN puts Cu's and Ag's filled d levels too high, so such a compound's gap is typically 0.8 to 1.5 eV too narrow, and can close."], "caution": "The crystal's structure or ground state is in some doubt; see the notes after the results.", "structure": {"cell": {"a": 5.826, "b": 4.278, "c": 11.271, "beta": 109.72}, "sites": [["Ag", "4e", 0.1685, 0.1391, 0.4221], ["P", "4e", 0.3563, 0.6277, 0.6709], ["O", "4e", 0.1174, 0.0072, 0.1679], ["O", "4e", 0.3841, 0.7743, 0.5564], ["O", "4e", 0.4335, 0.6309, 0.2868]], "relaxed_in": "r²SCAN", "starting_structure": "a calculated one from the Materials Project"}, "values": {"r²SCAN_gap_without_the_coupling_eV": 2.56, "r²SCAN_gap_with_the_coupling_eV": 2.52, "valence_top_at": "zone-boundary point k = (0.5, 0, 0)", "conduction_bottom_at": "Γ", "valence_spin_splitting_meV": 0, "valence_spin_splitting_coefficient_α_eV_Å": 0, "conduction_spin_splitting_meV": 0, "conduction_spin_splitting_coefficient_α_eV_Å": 0}, "ground_state": {"method": "r²SCAN", "program": "dft", "energy_above_hull_meV_per_atom": 14, "magnetic_order": "none"}, "notes_on_the_results": {"notes": ["Without the coupling, neither edge is a threefold level that lies clear of the other bands, so no split-off energy is given.", "The remaining notes are on the crystal's structure and ground state.", "The crystal's relaxation moved far from the starting structure.", "The crystal lies 14 meV per atom above another structure of this formula, a measured one (COD 2229539) in space group P2_1/c too but with its atoms arranged differently."]}, "run_times": {"this_property": ["r²SCAN+SOC single point with band energies (20 atoms, 36 k-points, with a search for the band edges over many further k-points): 15 s on 16 vCPUs (AMD EPYC)."]}}